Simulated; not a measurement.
{"formula": "Y2Au2GeSi", "space_group": "P3m1", "property": "relaxed structure and formation energy", "method": {"name": "r²SCAN", "program": "our DFT code", "known_error": "On alloys and other crystals with few anions or none in our tests, it missed measured formation enthalpies by 0.05 eV per atom and volumes by 1.5% on average. Its competing phases and elements may have used one too. Put on one zero, their energies agreed within 0.13 meV per atom in nine of ten, but about one magnetic run in fifty ended in another state."}, "notes": ["A learned potential took the relaxation's first steps, and DFT finished it. No distortion of lower symmetry was looked for, except any that an order of spins or orbitals brings, so the crystal may be unstable against one.", "The values with spin–orbit coupling rest on a further run, with no atom moved. All the others leave it out. In our tests on six compounds, our DFT code and VASP differed by 0.01 eV per atom on average in the coupling's effect on the formation energy.", "The hull is built from a list of measured and predicted phases of these elements, in the same method. Most of those were relaxed by a learned potential and then loosely by DFT, which in a few left the potential's cell as it was.", "In our tests the cohesive energies of 22 transition metals missed by 0.4 eV per atom on average, and a compound carries its elements' errors in proportion.", "The states at the Fermi level are averaged over about 0.1 eV.", "A label such as Y1 counts that element's sites, in the structure's order.", "The formation energy is relative to hcp Y (ferromagnetic in r²SCAN, unlike the real metal; the moments lower that metal by about 40 meV per Y atom), fcc Au, diamond Ge and diamond Si.", "Our list of phases has no other structure of this formula, so none was compared."], "values": {"formation_energy_eV_per_atom": -0.91, "energy_above_hull_meV_per_atom": 9, "cohesive_energy_eV_per_atom": 4.85, "band_gap_eV": 0.0, "states_at_fermi_level_per_eV_per_atom": 0.27, "unenhanced_sommerfeld_coefficient_mJ_per_K2_per_mol_of_atoms": 0.64, "density_g_per_cm3": 8.97, "volume_Å3_per_atom": 20.75, "magnetic_order": "none", "formation_energy_with_spin_orbit_eV_per_atom": -0.936, "band_gap_with_spin_orbit_eV": 0.0, "states_at_fermi_level_with_spin_orbit_per_eV_per_atom": 0.26, "dimensions_of_bonding": 3, "is_polar": true, "nearest_neighbours_Å": {"Au–Si": 2.53, "Au–Ge": 2.55, "Y–Ge": 3.0, "Y–Si": 3.03}, "neighbours": {"Y1": "3 Ge at 3.00 Å, 6 Au (3 at 3.07 and 3 at 3.28 Å) and 3 Si at 3.27 Å", "Y2": "3 Si at 3.03 Å, 6 Au (3 at 3.03 and 3 at 3.22 Å) and 3 Ge at 3.32 Å", "Au1": "3 Si at 2.53 Å and 6 Y (3 at 3.07 and 3 at 3.22 Å)", "Au2": "3 Ge at 2.55 Å and 6 Y (3 at 3.03 and 3 at 3.28 Å)", "Ge": "3 Au at 2.55 Å and 6 Y (3 at 3.00 and 3 at 3.32 Å)", "Si": "3 Au at 2.53 Å and 6 Y (3 at 3.03 and 3 at 3.27 Å)"}, "shortest_distances_of_other_pairs_Å": {"Y–Y": 3.8}, "lowest_mixture_of_other_formulas": [{"formula": "YAuGe", "space_group": "P6_3mc", "share_of_atoms": 0.5, "formation_energy_eV_per_atom": -0.919, "structure_is_from": "the Materials Project"}, {"formula": "YAuSi", "space_group": "P6_3mc", "share_of_atoms": 0.5, "formation_energy_eV_per_atom": -0.918, "structure_is_from": "the Materials Project"}], "energy_above_that_mixture_meV_per_atom": 9}, "structure": {"cell": {"a": 4.344, "c": 7.618}, "sites": [["Y", "1a", 0, 0, 0], ["Y", "1a", 0, 0, 0.499], ["Au", "1b", "1/3", "2/3", 0.2336], ["Au", "1c", "2/3", "1/3", 0.7223], ["Ge", "1b", "1/3", "2/3", 0.7844], ["Si", "1c", "2/3", "1/3", 0.2764]], "relaxed_in": "r²SCAN", "before_relaxation": {"source": "a calculated one from the Open Quantum Materials Database", "space_group": "P3m1", "cell": {"a": 4.41, "c": 7.467}, "sites": [["Y", "1a", 0, 0, 0], ["Y", "1a", 0, 0, 0.4983], ["Au", "1b", "1/3", "2/3", 0.2296], ["Au", "1c", "2/3", "1/3", 0.716], ["Ge", "1b", "1/3", "2/3", 0.7897], ["Si", "1c", "2/3", "1/3", 0.2836]]}}, "notes_on_the_results": {"notes": ["No lower state came from starting with parallel spins.", "Its electrons could fill whole bands, but these overlap the next by at least 1.05 eV."]}, "run_times": {"relaxation_and_ground_state": ["The learned potential PET-MAD, first guess at the structure, which DFT may not use (6 atoms): 9 s on 4 vCPUs (AMD EPYC).", "Our DFT code, r²SCAN single point, 5 runs (6 atoms): from 9 s (320 k-points, light settings) to 19 s (972 k-points) on 4 vCPUs (AMD EPYC), summing to 71 s.", "Our DFT code, r²SCAN relaxation (6 atoms, 375 k-points, 8 steps): 35 s on 4 vCPUs (AMD EPYC).", "Our DFT code, r²SCAN relaxation (6 atoms, 972 k-points, 6 steps): 20 s on 16 vCPUs (AMD EPYC).", "Our DFT code, r²SCAN single point with band energies (6 atoms, 405 k-points, bands at 202 k-points): 23 s on 4 vCPUs (AMD EPYC).", "Our DFT code, r²SCAN single point with density of states (6 atoms, 196 k-points, 1,568-point k-mesh for the density of states): 17 s on 4 vCPUs (AMD EPYC).", "Our DFT code, r²SCAN+SOC single point with density of states (6 atoms, 196 k-points, 1,568-point k-mesh for the density of states): 21 s on 16 vCPUs (AMD EPYC).", "Together these used 21 vCPU-minutes."]}}